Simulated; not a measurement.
{"step": "Al(CH3)Cl2* → AlCl2* + CH3*", "face": "Mo(321)", "about": "Part of a network of reactions for the thermal atomic layer deposition of Mo on itself. The slab was cut from the crystal at rev-vdW-DF2's lattice (a = 3.149 Å), and is 8.2 Å thick, with its lowest 45% of atoms held. It has narrow (110) terraces, between close-packed steps. In rev-vdW-DF2's tests of this slab with Cl, CO and an adatom, a finer k-mesh than the energies' moved an energy of adsorption by up to 0.02 eV (0.9%), a wider cell (where the site was the same) by 0.010 eV (0.5%), and more held layers by 0.007 eV (0.4%), where the percentages are of those energies' mean size.", "method": "Plane-wave PAW DFT in our DFT code. rev-vdW-DF2 made the structures and vibrations, from starts that learned potentials proposed, and r²SCAN+rVV10, optB88-vdW and RPBE are single points on those structures. optB88-vdW is close kin to rev-vdW-DF2, so their agreement shows little, and RPBE has no dispersion, so it binds large fragments too weakly. A star marks what is adsorbed. Each fragment is alone in its cell on a clean face, where a film that grows is crowded and rough. Energies are electronic, with no zero-point energy unless they say so. The slab is Mo66, with its lowest 30 atoms held, in a cell of 1.11 nm² by 25 Å, with a dipole correction. Its k-mesh is 2×2 shifted for structures and 3×3 for energies, which are extrapolated from a Gaussian smearing of 0.2 eV. Each energy had a search for lower electronic states. rev-vdW-DF2's also tested for a magnet, and the other methods have spin only where it found one. Wavenumbers are with the slab held still, so by the reduced mass the stretch of a bond to one of its atoms is too low, by up to about half where that atom is much the lighter. Reactants and products are each at their lowest found, and apart, from runs that aren't among those timed here. Free molecules and solids were relaxed in rev-vdW-DF2 too, in cells and meshes of their own, and each method has one cutoff for them and the slab. Atoms count as bonded within 1.22 times the sum of their covalent radii plus 0.1 Å, and hollows of different stacking aren't told apart.", "search": "The learned potential PET-MAD began 18 scans and 40 guesses with the bonds half made, and refined the lowest, which it also tried at 24 other places. Another learned potential climbed from 32 copies of the lowest tops. DFT tried 3 of the lowest paths, and a lower one may exist. Moves between sites and conformers are taken to be faster than the step. One calculator jumped between all these structures, which is the likely cause of any warning on its trajectory's energy.", "known_errors": ["Against 15 barriers of small molecules on Ru, Rh, Ir and NiAl, derived from measurements (three are those of functionals that match molecular beams, one of them RPBE), the mean absolute error was 0.41 eV (46% of the mean size) in rev-vdW-DF2, 0.50 (55%) in r²SCAN+rVV10, 0.35 (39%) in optB88-vdW and 0.16 (18%) in RPBE. On average rev-vdW-DF2 put the 7 from the gas 0.56 eV (77%) too low, the 5 splittings on the surface 0.29 eV (31%) too low and the 3 recombinations 0.28 eV (22%) too high. In rev-vdW-DF2, 29 differences between them of over 0.2 eV (0.87 on average) were 58% off, and 86% had the right sign. So rev-vdW-DF2 missed our pass mark (0.2 eV and 25%, with differences under 50% off and 85% right in sign). RPBE met it. Trends between faces are barely tested. No measured case had a halogen, a precursor or a large ligand, or was on Mo or a silicide.", "In all 26 whole reactions that were checked against tabulated enthalpies (of metal halides, carbonyls and RuO₄), all four methods put the way from the gaseous precursor to the film too far uphill, by a mean 1.6 to 1.9 eV a molecule (47% to 57% of the mean size). Their spread doesn't show this error, and how it's shared among the steps is unknown.", "A random 162 steps were searched again on PET-MAD alone, about three times as hard and from another seed. In rev-vdW-DF2 its top was over 0.1 eV lower (about 14% of a typical barrier) in 24, and that much higher in 11. Only 10 of the lower ones were converged saddles that lead to the products, and those were at most 0.5 eV lower.", "As a test of the program alone, VASP made r²SCAN+rVV10 single points on the same structures for 1099 steps of smaller fragments without spin. Its barriers differed from our DFT code's by a mean 0.004 eV (0.6% of their mean size), and by at most 0.03."], "outcome": "The top is a saddle that was converged on DFT's forces, with a negative curvature along its mode. DFT relaxations from its two sides gave the structures before and after it. Those could stop at 0.05 eV/Å, so either may be a shelf and no true minimum.", "top_above_the_reactants_eV": {"rev-vdW-DF2": 0.36, "r²SCAN+rVV10": 0.4, "optB88-vdW": 0.4, "RPBE": 0.37, "range": "0.04 eV, 10% of their mean size (0.04 eV without RPBE)"}, "top_above_the_free_molecule_eV": {"rev-vdW-DF2": -2.76, "r²SCAN+rVV10": -3.09, "optB88-vdW": -2.63, "RPBE": -1.45, "range": "1.64 eV, 66% of their mean size (0.46 eV without RPBE)", "signs": "agree"}, "reaction_energy_eV": {"rev-vdW-DF2": -0.53, "r²SCAN+rVV10": -0.59, "optB88-vdW": -0.48, "RPBE": -0.59, "range": "0.11 eV, 20% of their mean size (0.11 eV without RPBE)", "signs": "agree"}, "rates": {"about": "By transition-state theory, at kT/h over the highest in free energy of the top and the two sides, with no tunnelling, diffusion or count of equivalent paths. Where two fragments meet, a constant is per site, and is to be multiplied by both coverages. The adsorbate's atoms vibrate harmonically on a rigid slab, with imaginary modes and those under 50 cm⁻¹ raised to that, which understates the entropy of what is loosely bound.", "°C": [200, 300, 400], "forward": {"rev-vdW-DF2_zero_point_change_to_the_top_eV": -0.04, "rev-vdW-DF2_prefactor_over_the_top_at_300_°C_per_s": "9.6e+12", "log10_rate_constant_per_s": {"rev-vdW-DF2": [9.5, 10.1, 10.6], "r²SCAN+rVV10": [9.1, 9.8, 10.3], "optB88-vdW": [9.1, 9.8, 10.3], "RPBE": [9.4, 10.0, 10.5], "range": [0.4, 0.3, 0.3], "range_without_RPBE": [0.4, 0.3, 0.3]}}, "backward": {"rev-vdW-DF2_zero_point_change_to_the_top_eV": -0.01, "rev-vdW-DF2_prefactor_over_the_top_at_300_°C_per_s": "6.4e+12", "log10_rate_constant_per_s": {"rev-vdW-DF2": [3.4, 5.1, 6.3], "r²SCAN+rVV10": [2.4, 4.2, 5.5], "optB88-vdW": [3.6, 5.2, 6.3], "RPBE": [2.7, 4.5, 5.7], "range": [1.2, 1.0, 0.8], "range_without_RPBE": [1.2, 1.0, 0.8]}}, "from_the_gas": {"about": "Of an ideal gas that is trapped at every collision, and then either leaves or takes this step, on 15 sites a nm².", "collisions_per_site_and_s_at_10_Pa": [7600.0, 6900.0, 6400.0], "log10_chance_per_collision": {"rev-vdW-DF2": [0.0, 0.0, 0.0], "r²SCAN+rVV10": [0.0, 0.0, 0.0], "optB88-vdW": [0.0, 0.0, 0.0], "RPBE": [0.0, 0.0, 0.0], "range": [0.0, 0.0, 0.0], "range_without_RPBE": [0.0, 0.0, 0.0]}}}, "in_rev-vdW-DF2": {"apart": {"Al(CH3)Cl2*": "Al to 5 Mo; Cl to 2 Mo; Cl to 1 Mo", "AlCl2*": "Al to 6 Mo; Cl to 2 Mo; Cl to 1 Mo", "CH3*": "C to 2 Mo"}, "along_the_path": {"before": {"eV_against_the_top_on_the_structures_mesh": -0.12, "parting_Al1–C2_Å": 2.19, "bonded": "Al to 6 Mo; C to 2 Mo; Cl to 1 Mo (×2)"}, "top": {"eV_against_the_top_on_the_structures_mesh": 0.0, "parting_Al1–C2_Å": 2.92, "bonded": "Al to 6 Mo; C to 2 Mo; Cl to 1 Mo (×2)"}, "after": {"eV_against_the_top_on_the_structures_mesh": -0.28, "parting_Al1–C2_Å": 3.8, "bonded": "Al to 6 Mo; C to 3 Mo; Cl to 1 Mo (×2)"}}, "at_the_top": {"bonds_to_the_slab_Å": {"Al1–Mo(s)": [2.59, 2.7, 2.8, 2.99, 3.04, 3.12], "C2–Mo(s)": [2.32, 2.4], "Cl6–Mo(s)": [2.63], "Cl7–Mo(s)": [2.7]}, "own_bonds_Å": {"C2–H3": 1.12, "C2–H4": 1.1, "C2–H5": 1.11, "Al1–Cl6": 2.3, "Al1–Cl7": 2.28}, "bader_charge_e": -0.62, "bader_charges_e": {"Al1": 1.39, "C2": -0.51, "H3": 0.01, "H4": 0.01, "H5": 0.02, "Cl6": -0.76, "Cl7": -0.77}, "work_function_eV": {"clean": 4.45, "with_it": 4.39}, "d_band_centre_of_the_bonded_atoms_when_clean_eV": -0.2, "largest_move_of_a_slab_atom_Å": 0.11, "wavenumbers_cm-1": "140i 49 62 85 119 127 149 169 208 246 324 351 359 442 614 1163 1307 1379 2801 2853 2954", "structure_Å": "Al1 0.00 0.00 0.87; C2 -2.14 -1.62 2.02; H3 -1.73 -2.62 2.30; H4 -1.74 -0.90 2.75; H5 -3.23 -1.72 2.23; Cl6 2.09 0.02 1.82; Cl7 -0.67 1.92 1.90; Mo(s) 1.03 -1.71 -1.44; Mo(s) -1.01 0.16 -1.52; Mo(s) -0.05 2.58 -0.64; Mo(s) 2.07 0.73 -0.71; Mo(s) -1.02 -2.49 0.08; Mo(s) -2.96 -0.62 0.09"}}, "notes": ["No barrier was sought between the gas and its adsorbed state."], "run_times": ["a search for a fragment's poses with the learned potential PET-MAD (73 atoms): 441 s on 16 vCPUs (AMD EPYC).", "a search for a step's saddles with the learned potential PET-MAD (73 atoms): 1,028 s on 16 vCPUs (AMD EPYC).", "rev-vdW-DF2 search for a saddle and its ends in our DFT code, with the learned potential PET-MAD choosing the steps (73 atoms): 1,114 s on 16 vCPUs (AMD EPYC).", "rev-vdW-DF2 relaxation of a slab in our DFT code (66 atoms): 29 s on 16 vCPUs (AMD EPYC).", "rev-vdW-DF2 single point on a slab in our DFT code, with a search for lower electronic states, 3 runs (66 to 73 atoms): 16 to 356 s each on 16 vCPUs (AMD EPYC).", "r²SCAN+rVV10 single point on a slab in our DFT code, with a search for lower electronic states, 2 runs (66 to 73 atoms): 117 to 145 s each on 16 vCPUs (AMD EPYC).", "optB88-vdW single point on a slab in our DFT code, with a search for lower electronic states, 2 runs (66 to 73 atoms): 36 to 58 s each on 16 vCPUs (AMD EPYC).", "RPBE single point on a slab in our DFT code, with a search for lower electronic states, 2 runs (66 to 73 atoms): 34 to 69 s each on 16 vCPUs (AMD EPYC, Intel Xeon).", "searches for saddles and their ends with a learned potential, and not DFT (73 atoms): 29 s on one shared H100.", "rev-vdW-DF2 force constants of an adsorbate by finite differences in our DFT code, 2 runs (73 atoms): 927 to 1,100 s each on 16 vCPUs (Intel Xeon)."]}